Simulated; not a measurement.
{"formula": "Mg13Fe", "space_group": "C2/m", "property": "altermagnetism and spin splitting", "method": {"name": "r²SCAN", "program": "dft", "known_error": "Its classing of a given order agreed with a second analysis for all 137 antiferromagnets in our tests, so it is as sure as the calculated order and structure."}, "notes": ["The remaining notes are on the crystal's structure and ground state.", "r²SCAN puts the magnetic metals Cr, Fe and Co too low in energy beside many of their compounds, so one that has been made can seem unstable, most of all where that element is among its competing phases.", "A non-collinear magnetic order, of which none was calculated, may be lower.", "r²SCAN can give a metal moments that are too large, or that the real one lacks, and can choose the wrong order."], "caution": "The crystal's structure or ground state is in some doubt; see the notes after the results.", "structure": {"cell": {"a": 12.547, "b": 8.764, "c": 5.638, "beta": 101.66}, "sites": [["Mg", "2a", 0, 0, 0], ["Mg", "4i", 0.216, 0, 0.3691], ["Mg", "4i", 0.3888, 0, 0.0903], ["Mg", "8j", 0.0777, 0.2915, 0.3152], ["Mg", "8j", 0.1718, 0.1715, 0.809], ["Fe", "2c", 0, 0, 0.5]], "relaxed_in": "r²SCAN", "starting_structure": "a guess, made by putting other elements into another crystal's structure, and relaxing or resizing it with learned potentials"}, "values": {"is_altermagnet": false, "largest_spin_moment_within_a_sphere_μB": 2.8}, "ground_state": {"method": "r²SCAN", "program": "dft", "energy_above_hull_meV_per_atom": 72, "magnetic_order": "antiferromagnetic"}, "notes_on_the_results": {"notes": ["In the calculated order, spins are parallel out to 5.64 Å, and opposed in half of the Fe–Fe pairs at 7.65 Å and in half at 8.72 Å. The real crystal's pattern can be another.", "It isn't an altermagnet, since a translation takes one spin's atoms to the other's, which makes the two spins' bands the same at every k-point. None of the orders that were searched is one.", "The remaining notes are on the crystal's structure and ground state.", "In its magnetic order, a distortion strains the crystal by up to 0.9% and shifts atoms by up to 0.03 Å, which is averaged out in the structure that is given."]}}